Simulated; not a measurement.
{"step": "CH3C(C)CH3* → CH3C(C)CH2* + H*", "face": "β-Mo₂N(001)", "about": "Part of a network of reactions for the thermal atomic layer deposition of Mo2N on itself. The slab was cut from the crystal at rev-vdW-DF2's lattice (a = 4.244, c = 7.987 Å), and is 10.3 Å thick, with its lowest 67% of atoms held and Mo and N outermost. In rev-vdW-DF2 it had the lowest surface energy of 12 endings with the film's own formula, of 8 low-index faces that aren't polar, each in its smallest cell. In rev-vdW-DF2's tests of this slab with Cl, CO and an adatom, a finer k-mesh than the energies' moved an energy of adsorption by up to 0.03 eV (1.3%), a wider cell (where the site was the same) by 0.01 eV (0.4%), and more held layers by 0.01 eV (0.6%), where the percentages are of those energies' mean size. In rev-vdW-DF2 3.5% of the bulk crystal's phonon modes are imaginary, down to 125i cm⁻¹, so it may distort, though this slab didn't. By that functional's static energies this ending would take up more N wherever the film is stable, so a lone fragment here binds to a face that would probably be partly covered. Vibrations are taken on a rigid slab, so by the reduced mass the stretch of a bond to one of its N, other than H's, can be a quarter or more too low. The film is taken to be this form of the crystal, though it may grow in another, or be amorphous.", "method": "Plane-wave PAW DFT in our DFT code. rev-vdW-DF2 made the structures and vibrations, from starts that learned potentials proposed, and r²SCAN+rVV10, optB88-vdW and RPBE are single points on those structures. optB88-vdW is close kin to rev-vdW-DF2, so their agreement shows little, and RPBE has no dispersion, so it binds large fragments too weakly. A star marks what is adsorbed. Each fragment is alone in its cell on a clean face, where a film that grows is crowded and rough. Energies are electronic, with no zero-point energy unless they say so. The slab is Mo72N36, with its lowest 72 atoms held, in a cell of 1.08 nm² by 27.5 Å, with a dipole correction. Its k-mesh is 2×2 shifted for structures and 3×3 shifted for energies, which are extrapolated from a Gaussian smearing of 0.2 eV. Each energy had a search for lower electronic states. rev-vdW-DF2's also tested for a magnet, and the other methods have spin only where it found one. Wavenumbers are with the slab held still, so by the reduced mass the stretch of a bond to one of its atoms is too low, by up to about half where that atom is much the lighter. Reactants and products are each at their lowest found, and apart, from runs that aren't among those timed here. Atoms count as bonded within 1.22 times the sum of their covalent radii plus 0.1 Å, and hollows of different stacking aren't told apart.", "search": "The learned potential PET-MAD began 18 scans and 40 guesses with the bonds half made, and refined the lowest, which it also tried at 24 other places. Another learned potential climbed from 32 copies of the lowest tops. DFT tried 4 of the lowest paths, and a lower one may exist. Moves between sites and conformers are taken to be faster than the step. One calculator jumped between all these structures, which is the likely cause of any warning on its trajectory's energy.", "known_errors": ["Against 15 barriers of small molecules on Ru, Rh, Ir and NiAl, derived from measurements (three are those of functionals that match molecular beams, one of them RPBE), the mean absolute error was 0.41 eV (46% of the mean size) in rev-vdW-DF2, 0.50 (55%) in r²SCAN+rVV10, 0.35 (39%) in optB88-vdW and 0.16 (18%) in RPBE. On average rev-vdW-DF2 put the 7 from the gas 0.56 eV (77%) too low, the 5 splittings on the surface 0.29 eV (31%) too low and the 3 recombinations 0.28 eV (22%) too high. In rev-vdW-DF2, 29 differences between them of over 0.2 eV (0.87 on average) were 58% off, and 86% had the right sign. So rev-vdW-DF2 missed our pass mark (0.2 eV and 25%, with differences under 50% off and 85% right in sign). RPBE met it. Trends between faces are barely tested. No measured case had a halogen, a precursor or a large ligand, or was on Mo or a silicide.", "A random 162 steps were searched again on PET-MAD alone, about three times as hard and from another seed. In rev-vdW-DF2 its top was over 0.1 eV lower (about 14% of a typical barrier) in 24, and that much higher in 11. Only 10 of the lower ones were converged saddles that lead to the products, and those were at most 0.5 eV lower.", "As a test of the program alone, VASP made r²SCAN+rVV10 single points on the same structures for 1099 steps of smaller fragments without spin. Its barriers differed from our DFT code's by a mean 0.004 eV (0.6% of their mean size), and by at most 0.03."], "outcome": "The top is a saddle that was converged on DFT's forces, with a negative curvature along its mode. DFT relaxations from its two sides gave the structures before and after it. Those could stop at 0.05 eV/Å, so either may be a shelf and no true minimum.", "top_above_the_reactants_eV": {"rev-vdW-DF2": 0.68, "r²SCAN+rVV10": 0.74, "optB88-vdW": 0.74, "RPBE": 0.9, "range": "0.22 eV, 29% of their mean size (0.06 eV without RPBE)"}, "reaction_energy_eV": {"rev-vdW-DF2": -0.11, "r²SCAN+rVV10": -0.08, "optB88-vdW": -0.02, "RPBE": 0.19, "range": "0.30 eV, of values near zero (0.09 eV without RPBE)", "signs": "differ, but only by RPBE's"}, "rates": {"about": "By transition-state theory, at kT/h over the highest in free energy of the top and the two sides, with no tunnelling, diffusion or count of equivalent paths. Where two fragments meet, a constant is per site, and is to be multiplied by both coverages. The adsorbate's atoms vibrate harmonically on a rigid slab, with imaginary modes and those under 50 cm⁻¹ raised to that, which understates the entropy of what is loosely bound.", "°C": [200, 300, 400], "forward": {"rev-vdW-DF2_zero_point_change_to_the_top_eV": -0.12, "rev-vdW-DF2_prefactor_over_the_top_at_300_°C_per_s": "2.0e+12", "log10_rate_constant_per_s": {"rev-vdW-DF2": [6.3, 7.4, 8.2], "r²SCAN+rVV10": [5.8, 6.9, 7.7], "optB88-vdW": [5.7, 6.9, 7.7], "RPBE": [4.0, 5.5, 6.5], "range": [2.3, 1.9, 1.7], "range_without_RPBE": [0.6, 0.5, 0.5]}}, "backward": {"rev-vdW-DF2_zero_point_change_to_the_top_eV": 0.05, "rev-vdW-DF2_prefactor_over_the_top_at_300_°C_per_s": "5.2e+12", "log10_rate_constant_per_s": {"rev-vdW-DF2": [3.8, 5.4, 6.5], "r²SCAN+rVV10": [3.5, 5.1, 6.2], "optB88-vdW": [4.1, 5.6, 6.7], "RPBE": [4.7, 6.1, 7.1], "range": [1.2, 1.0, 0.9], "range_without_RPBE": [0.6, 0.5, 0.5]}}}, "in_rev-vdW-DF2": {"apart": {"CH3C(C)CH3*": "C to 4 Mo; C to 1 Mo", "CH3C(C)CH2*": "C to 4 Mo; C to 1 Mo (×2)", "H*": "H to 4 Mo"}, "along_the_path": {"before": {"eV_against_the_top_on_the_structures_mesh": -0.67, "parting_C3–H5_Å": 1.1, "bonded": "C to 4 Mo; C to 1 Mo"}, "top": {"eV_against_the_top_on_the_structures_mesh": 0.0, "parting_C3–H5_Å": 1.48, "bonded": "C to 4 Mo; C to 1 Mo (×2); H to 1 Mo"}, "after": {"eV_against_the_top_on_the_structures_mesh": -0.76, "parting_C3–H5_Å": 3.06, "bonded": "C to 4 Mo; C to 1 Mo (×2); H to 4 Mo"}}, "at_the_top": {"bonds_to_the_slab_Å": {"C1–Mo(s)": [2.17, 2.24, 2.25, 2.36], "C2–Mo(s)": [2.31], "C3–Mo(s)": [2.34], "H5–Mo(s)": [1.82]}, "own_bonds_Å": {"C1–C2": 1.44, "C2–C3": 1.45, "C2–C7": 1.52}, "bader_charge_e": -1.11, "bader_charges_e": {"C1": -0.85, "C2": -0.1, "C3": -0.12, "C7": 0.0}, "work_function_eV": {"clean": 4.15, "with_it": 3.65}, "d_band_centre_of_the_bonded_atoms_when_clean_eV": -0.3, "largest_move_of_a_slab_atom_Å": 0.29, "wavenumbers_cm-1": "847i 117 140 176 207 257 344 379 438 505 554 595 823 912 973 987 1054 1099 1231 1294 1355 1386 1410 1448 1627 2845 2937 2976 2991 3050", "structure_Å": "C1 0.00 0.00 0.79; C2 -0.90 -0.30 1.87; C3 -1.19 -1.67 2.25; H4 -1.91 -1.78 3.07; H5 -2.03 -2.47 1.33; H6 -0.35 -2.37 2.33; C7 -1.66 0.79 2.59; H8 -1.22 0.94 3.60; H9 -1.59 1.79 2.11; H10 -2.73 0.56 2.71; Mo(s) 1.36 1.47 -0.23; Mo(s) -1.53 -1.40 -0.05; Mo(s) -1.47 1.51 -0.27; Mo(s) 1.39 -1.31 -0.25"}}, "run_times": ["a search for a fragment's poses with the learned potential PET-MAD (118 atoms): 749 s on 16 vCPUs (Intel Xeon).", "a search for a step's saddles with the learned potential PET-MAD (118 atoms): 793 s on 16 vCPUs (Intel Xeon).", "rev-vdW-DF2 search for a saddle and its ends in our DFT code, with the learned potential PET-MAD choosing the steps, 2 runs (118 atoms): 927 to 3,289 s each on 16 vCPUs (AMD EPYC, Intel Xeon).", "rev-vdW-DF2 relaxation of a slab in our DFT code (108 atoms): 56 s on 16 vCPUs (AMD EPYC).", "rev-vdW-DF2 single point on a slab in our DFT code, with a search for lower electronic states, 3 runs (108 to 118 atoms): 31 to 1,611 s each on 16 vCPUs (AMD EPYC, Intel Xeon).", "r²SCAN+rVV10 single point on a slab in our DFT code, with a search for lower electronic states, 2 runs (108 to 118 atoms): 227 to 260 s each on 16 vCPUs (AMD EPYC, Intel Xeon).", "optB88-vdW single point on a slab in our DFT code, with a search for lower electronic states, 2 runs (108 to 118 atoms): 95 to 102 s each on 16 vCPUs (Intel Xeon).", "RPBE single point on a slab in our DFT code, with a search for lower electronic states, 2 runs (108 to 118 atoms): 67 to 122 s each on 16 vCPUs (Intel Xeon).", "searches for saddles and their ends with a learned potential, and not DFT (118 atoms): 41 s on one shared H100.", "rev-vdW-DF2 force constants of an adsorbate by finite differences in our DFT code, 2 runs (118 atoms): 866 to 902 s each on 16 vCPUs (AMD EPYC, Intel Xeon)."]}